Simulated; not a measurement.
{"formula": "ZnSiP2", "space_group": "I-42d", "property": "relaxed structure and ground state", "method": {"name": "optB86b-vdW", "program": "VASP 6.6.1", "in_general": "The crystal is relaxed with density functional theory in VASP, a plane-wave PAW code, using optB86b-vdW, a nonlocal van der Waals functional, with spin. DFT starts from a learned potential's guess (PET-MAD or PET-OMat) where that lies near the starting structure, and from the starting structure too where the guess goes far. A few collinear magnetic orders are tried wherever a moment survives, and the relaxation keeps the starting symmetry unless such an order lowers it. All this is at 0 K, for perfectly ordered crystals, without zero-point energy, spin–orbit coupling or a Hubbard U. VASP gives the energies, forces and stresses, and our own optimiser moves the atoms and the cell, with the stress corrected for the finite cutoff."}, "values": {"volume_Å3_per_atom": 19.06, "density_g_per_cm3": 3.38, "formation_energy_eV_per_atom": -0.325, "band_gap_eV": 1.32, "least_direct_gap_eV": 1.32, "magnetic_order": "none"}, "structure": {"cell": {"a": 5.39, "c": 10.497}, "sites": [["Zn", "4a", 0, 0, 0], ["Si", "4b", 0, 0, 0.5], ["P", "8d", 0.2659, 0.25, 0.125]], "relaxed_in": "optB86b-vdW", "starting_structure": "a calculated one from the Open Quantum Materials Database", "before_relaxation": {"space_group": "I-42d", "cell": {"a": 5.412, "c": 10.493}, "sites": [["Zn", "4a", 0, 0, 0], ["Si", "4b", 0, 0, 0.5], ["P", "8d", 0.2675, 0.25, 0.125]]}}, "notes_on_the_results": {"notes": ["Relaxed ZnSiP₂: space group I-42d, 8 atoms in the primitive cell, 19.06 Å³ per atom, 3.38 g/cm³", "Neighbours: Zn has 4 P at 2.36 Å [ZnP₄ tetrahedron]. Si has 4 P at 2.26 Å [SiP₄ tetrahedron]. P has 2 Si at 2.26 Å and 2 Zn at 2.36 Å. The shortest Zn–Zn distance is 3.76 Å, Zn–Si 3.76 Å and Si–Si 3.76 Å.", "Formation energy: −0.325 eV per atom, from hcp Zn (space group P6_3/mmc), Si (space group Fd-3m) and black P (space group Cmce; measured enthalpies start from red P or else from white P, which lies higher).", "Magnetism: no moments survive from a start with parallel spins.", "Band gap (optB86b-vdW): 1.32 eV, direct, at Γ."]}, "run_times": {"this_calculation": ["VASP, optB86b-vdW single point, 2 runs (8 atoms): 23 s (32 k-points, spin-polarised, light settings) and 28 s (147 k-points) on 16 vCPUs (Intel Xeon).", "The learned potential PET-OMat, finite-difference Hessian to precondition DFT's relaxation (8 atoms): 11 s on 4 vCPUs (AMD EPYC).", "VASP, optB86b-vdW relaxation (8 atoms, 32 k-points, 3 steps): 49 s on 16 vCPUs (AMD EPYC).", "VASP, optB86b-vdW single point with band energies (8 atoms, 75 k-points, bands at 72 k-points): 39 s on 16 vCPUs (Intel Xeon).", "Together these used 38 vCPU-minutes."]}}